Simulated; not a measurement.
{"material": "amorphous B₅₂H₂₃N₁₅Si₁₀ at 2.345 g/cm³", "family": "covalent amorphous films", "design": {"base": "B", "second": "Si", "second_percent": 10, "third": "H", "third_percent": 23, "fourth": "N", "fourth_percent": 15, "packing": 96}, "nominal_atomic_percent": {"B": 52.0, "H": 23.0, "N": 15.0, "Si": 10.0}, "method": "One cell of this glass, which learned potentials quenched from the melt and DFT then relaxed. One cell's values scatter about the glass's. Springs hindered gas molecules from forming while it was hot, and where there is Si they also hinder any O from bonding to C or H. The density is an input. So fast a quench leaves far more dangling bonds than a real film has, and the composition may really crystallise or unmix. VASP then calculated the cells in r²SCAN+rVV10 at one k-point, without spin. A cell counts as relaxed if no force is over 0.15 eV/Å. A learned potential proposes how the ions follow a strain or a field, and directions in which it slides are pinned. That can leave one cell's modulus a fifth too high. The moduli are Voigt's averages, an upper bound. Neighbours are counted within 0.4 Å of the sum of their covalent radii but not across four-membered rings, and their means are over the atoms other than hydrogen. The mean bond length averages each kind of bond's median, and leaves out bonds to hydrogen. The formation energy is from the elements' crystals and molecules, whose runs had their own cutoff and k-meshes, with no correction. The electrons' responses are plain r²SCAN's. The spectrum is of independent electrons on a finer mesh, with the empty bands raised by HSE06's shift. The index is at 633 nm, from ε∞ in a finite field, with that spectrum's dispersion. A defect's absorption can pull a cell's index below √ε∞.", "check_against_measurements": {"summary": "Against measurements on deposited films, at their measured densities, this method's mean error, and its root-mean-square error in a change, were: Young's modulus 15% high and 31% (9 cases, and 4 with no value); index 31% high and 76% (10 cases, and 7 with no value); dielectric constant κ 4% low and 23% (13 cases, and 1 with no value). Over amorphous materials of all sorts, they were 1% high and 2% for 50 bond lengths, and 1% high and 13% for 53 coordination numbers. The index did no better than predicting no change. No formation energy or thermal conductivity was compared.", "properties": {"Young's modulus": {"bar": "missed, with an error in a change of 31%, against a bar of 22% and 143% for predicting no change", "least_change_taken_as_resolved": "37%"}, "dielectric constant κ": {"bar": "missed, with an error in a change of 23%, against a bar of 15% and 40% for predicting no change", "least_change_taken_as_resolved": "27%"}, "mean bond length": {"bar": "missed, with an error in a change of 2.7% among films, against a bar of 2% and 22% for predicting no change", "least_change_taken_as_resolved": "4%"}, "mean coordination number": {"bar": "missed, with an error in a change of 13% (15% among films), against a bar of 10% and 69% for predicting no change", "least_change_taken_as_resolved": "17%"}}, "failed": {"refractive index": "an error in a change of 76%, against a bar of 3.5% and 18% for predicting no change"}}, "atoms_in_the_cell": {"B": 64, "H": 28, "N": 18, "Si": 12}, "density_g_per_cm3": 2.345, "youngs_modulus_gpa": 260.758, "mean_coordination": 5.0, "mean_bond_length_angstrom": 1.751, "formation_energy_ev_per_atom": -0.171, "pressure_gpa": 5.638, "static_dielectric_constant": 10.308, "refractive_index": 2.783, "bulk_modulus_gpa": 160.366, "shear_modulus_gpa": 106.086, "electronic_dielectric_constant": 7.421, "hse06_gap_between_levels_at_gamma_ev": 1.505, "failures": [], "structure_from_the_learned_potential": {"cubic_cell_side_angstrom": 9.751, "positions_angstrom": {"B": [[4.753, 5.662, 8.019], [8.637, 1.524, 5.788], [1.979, 2.46, 3.887], [4.86, 3.355, 0.043], [5.638, 7.515, 3.282], [2.413, 7.965, 7.323], [5.793, 6.755, 4.846], [6.698, 8.288, 4.483], [2.217, 4.21, 4.294], [7.179, 4.506, 3.027], [7.3, 6.071, 5.688], [5.616, 0.886, 0.217], [6.111, 3.646, 5.698], [3.683, 5.505, 6.603], [2.267, 6.26, 7.451], [2.307, 0.763, 3.475], [4.108, 8.424, 6.959], [4.251, 7.053, 5.692], [6.646, 4.881, 4.578], [8.161, 7.798, 5.295], [7.367, 8.816, 6.629], [7.136, 0.797, 6.502], [2.996, 8.447, 5.801], [6.825, 3.838, 7.23], [7.806, 5.291, 7.276], [6.31, 5.197, 8.133], [3.789, 4.857, 3.753], [7.341, 1.286, 4.816], [7.0, 5.54, 0.058], [3.605, 4.259, 5.448], [9.61, 8.655, 4.796], [7.216, 0.028, 3.724], [3.337, 2.03, 2.738], [3.801, 6.904, 7.485], [7.748, 4.307, 5.808], [3.046, 7.578, 4.401], [1.001, 9.356, 0.346], [4.146, 6.348, 9.591], [5.053, 3.94, 4.466], [9.187, 8.551, 6.467], [6.588, 6.612, 7.209], [4.734, 0.788, 4.983], [1.692, 6.928, 1.11], [5.326, 4.968, 9.539], [4.091, 8.33, 3.038], [4.965, 1.876, 3.458], [2.414, 3.021, 5.609], [4.083, 0.44, 3.353], [8.688, 0.331, 7.056], [8.282, 8.434, 3.685], [8.191, 0.339, 0.219], [0.787, 3.219, 4.803], [4.45, 3.49, 2.852], [1.031, 3.309, 6.606], [5.828, 2.205, 4.844], [2.759, 3.772, 2.736], [4.321, 6.559, 3.871], [6.239, 0.008, 5.242], [9.126, 3.314, 5.628], [0.079, 0.297, 5.749], [6.652, 1.874, 3.306], [3.251, 9.431, 4.492], [8.914, 0.449, 4.18], [4.958, 4.164, 7.068]], "H": [[1.87, 8.663, 8.095], [1.697, 6.864, 2.346], [7.166, 2.921, 7.875], [8.458, 4.957, 2.792], [6.567, 5.123, 2.236], [1.977, 6.929, 4.259], [9.691, 7.823, 7.238], [3.41, 5.916, 1.65], [3.106, 1.28, 7.808], [6.395, 1.318, 7.251], [5.083, 3.787, 1.908], [1.558, 0.215, 2.748], [4.202, 1.345, 5.906], [8.442, 6.539, 5.25], [3.165, 1.78, 1.617], [4.488, 3.206, 7.573], [0.814, 8.219, 4.302], [8.412, 2.812, 2.839], [4.702, 9.338, 7.394], [6.746, 0.544, 2.669], [9.043, 0.669, 8.112], [8.967, 2.512, 6.606], [0.883, 2.5, 7.477], [9.447, 1.013, 3.296], [6.245, 7.209, 2.324], [1.919, 5.791, 8.514], [0.537, 2.275, 2.131], [5.715, 5.553, 0.806]], "N": [[8.547, 1.731, 0.369], [2.93, 5.909, 0.73], [7.939, 4.461, 0.359], [1.453, 0.974, 0.049], [9.137, 5.474, 7.92], [3.454, 3.078, 9.647], [6.753, 9.693, 0.132], [0.221, 6.305, 0.834], [4.235, 0.425, 0.259], [7.354, 6.949, 0.214], [1.97, 8.346, 0.693], [0.863, 3.775, 0.152], [6.69, 7.949, 7.615], [8.729, 7.561, 2.597], [4.712, 7.631, 0.128], [5.878, 2.326, 0.218], [7.428, 2.965, 2.576], [9.275, 9.099, 0.331]], "Si": [[1.938, 1.033, 5.491], [8.744, 7.599, 0.902], [0.424, 2.18, 0.668], [2.431, 4.13, 0.797], [3.686, 8.696, 1.052], [7.396, 2.905, 0.745], [0.752, 5.224, 6.867], [9.458, 4.96, 9.522], [6.276, 8.123, 9.302], [9.589, 6.107, 2.669], [0.902, 5.611, 4.609], [3.04, 1.426, 9.268]]}}, "structure_relaxed_by_dft": {"cubic_cell_side_angstrom": 9.751, "positions_angstrom": {"B": [[4.744, 5.618, 8.034], [8.728, 1.524, 5.601], [1.953, 2.392, 3.88], [4.875, 3.348, 0.042], [5.578, 7.458, 3.272], [2.5, 8.118, 7.34], [5.781, 6.745, 4.843], [6.681, 8.251, 4.54], [2.159, 4.067, 4.342], [7.246, 4.5, 3.068], [7.251, 6.035, 5.714], [5.609, 0.874, 0.24], [6.128, 3.573, 5.717], [3.552, 5.422, 6.758], [2.125, 6.509, 7.441], [2.322, 0.734, 3.416], [4.197, 8.459, 7.049], [4.324, 7.193, 5.711], [6.605, 4.799, 4.593], [8.148, 7.76, 5.323], [7.33, 8.855, 6.597], [7.2, 0.868, 6.415], [3.195, 8.567, 5.802], [6.727, 3.825, 7.266], [7.802, 5.265, 7.306], [6.344, 5.237, 8.169], [3.708, 4.846, 3.851], [7.398, 1.23, 4.699], [7.004, 5.546, 0.087], [3.48, 4.214, 5.56], [9.614, 8.57, 4.823], [7.191, 9.687, 3.663], [3.346, 2.01, 2.723], [3.784, 6.886, 7.515], [7.696, 4.273, 5.84], [3.041, 7.581, 4.493], [0.988, 9.344, 0.259], [4.193, 6.352, 9.525], [4.94, 3.896, 4.612], [9.175, 8.567, 6.493], [6.611, 6.612, 7.252], [4.713, 0.742, 4.911], [1.688, 6.872, 0.293], [5.353, 4.943, 9.536], [4.022, 8.255, 3.0], [4.989, 1.874, 3.446], [2.347, 2.86, 5.582], [4.088, 0.443, 3.29], [8.734, 0.408, 6.993], [8.328, 8.4, 3.695], [8.195, 0.339, 0.204], [0.739, 3.054, 4.753], [4.425, 3.496, 2.934], [0.951, 3.331, 6.667], [5.841, 2.092, 4.901], [2.753, 3.775, 2.764], [4.256, 6.528, 3.891], [6.248, 0.04, 5.208], [9.076, 3.236, 5.633], [0.15, 0.232, 5.728], [6.645, 1.872, 3.283], [3.254, 9.416, 4.409], [8.932, 0.36, 4.119], [4.796, 4.053, 6.958]], "H": [[2.016, 8.9, 8.072], [1.715, 7.051, 2.651], [7.087, 2.909, 7.91], [8.417, 4.884, 3.022], [6.629, 5.108, 2.252], [2.036, 6.96, 4.518], [9.643, 7.864, 7.315], [3.19, 6.138, 1.561], [3.129, 1.29, 7.786], [6.459, 1.402, 7.156], [5.086, 3.819, 2.006], [1.599, 0.172, 2.655], [4.271, 1.401, 5.827], [8.419, 6.497, 5.297], [3.14, 1.837, 1.598], [4.398, 3.088, 7.51], [0.8, 8.031, 4.372], [8.444, 2.739, 2.795], [4.716, 9.401, 7.528], [6.697, 0.328, 2.599], [9.047, 0.79, 8.052], [9.392, 3.227, 6.885], [1.081, 2.607, 7.621], [9.465, 0.874, 3.2], [6.277, 7.258, 2.345], [1.626, 6.496, 8.69], [0.545, 2.239, 2.132], [5.67, 5.535, 0.826]], "N": [[8.554, 1.73, 0.335], [2.902, 5.914, 0.586], [7.931, 4.454, 0.372], [1.454, 0.958, 0.029], [9.144, 5.431, 7.929], [3.454, 3.08, 9.643], [6.757, 9.695, 0.152], [0.297, 6.329, 0.782], [4.221, 0.407, 0.266], [7.36, 6.947, 0.242], [1.976, 8.29, 0.497], [0.866, 3.767, 0.169], [6.672, 7.989, 7.618], [8.798, 7.545, 2.604], [4.751, 7.624, 0.141], [5.866, 2.306, 0.25], [7.457, 2.904, 2.563], [9.27, 9.08, 0.286]], "Si": [[2.022, 0.891, 5.485], [8.762, 7.575, 0.919], [0.427, 2.161, 0.671], [2.445, 4.126, 0.809], [3.666, 8.658, 1.014], [7.391, 2.887, 0.759], [0.776, 5.285, 6.854], [9.448, 4.939, 9.553], [6.299, 8.134, 9.315], [0.376, 6.468, 2.718], [0.339, 5.031, 4.589], [3.046, 1.423, 9.257]]}}, "run_times": ["melt and quenches on learned NEPs in LAMMPS, and an anneal on PET-MAD-S 1.6, 6 runs (118 to 122 atoms): 8,663 to 8,909 s each on 4 vCPUs (AMD EPYC).", "r²SCAN+rVV10 relaxation in VASP, 6 runs (118 to 122 atoms): 322 to 920 s each on 16 vCPUs (AMD EPYC, Intel Xeon).", "r²SCAN response to a field in VASP, 4 runs (118 to 122 atoms): 607 to 1,106 s each on 16 vCPUs (AMD EPYC, Intel Xeon).", "r²SCAN+rVV10 force constants in VASP, 4 runs (118 to 122 atoms): 364 to 807 s each on 16 vCPUs (AMD EPYC, Intel Xeon).", "r²SCAN+rVV10 elastic constants in VASP, 6 runs (118 to 122 atoms): 692 to 1,438 s each on 16 vCPUs (AMD EPYC, Intel Xeon).", "HSE06 levels in VASP, 4 runs (118 to 122 atoms): 55 to 100 s each on 16 vCPUs (AMD EPYC).", "r²SCAN optical spectrum in VASP, 4 runs (118 to 122 atoms): 211 to 409 s each on 16 vCPUs (AMD EPYC, Intel Xeon)."]}